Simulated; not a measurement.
{"formula": "Ho", "space_group": "P6_3/mmc", "property": "relaxed structure and ground state", "method": {"name": "r²SCAN+rVV10", "program": "our DFT code", "in_general": "The crystal is relaxed with density functional theory in our DFT code, a plane-wave PAW code, using r²SCAN+rVV10, with spin. That is r²SCAN, a meta-GGA functional, with the nonlocal rVV10 term for dispersion forces. DFT starts from a learned potential's guess (PET-MAD or PET-OMat) where that lies near the starting structure, and from the starting structure too where the guess goes far. A few collinear magnetic orders are tried wherever a moment survives, and the relaxation keeps the starting symmetry unless such an order lowers it. All this is at 0 K, for perfectly ordered crystals, without zero-point energy, spin–orbit coupling or a Hubbard U.", "caveats": ["The steps are smaller in alloys. The energy above competing phases mostly cancels these steps. A frozen 4f shell overstates the lanthanides' contraction. In our r²SCAN tests against measured cells, insulators' volumes were typically 2% too large with Pr or Nd and 1 to 2% too small with Dy to Tm, against 0.5% too large with Y, La or Lu.", "Our PAW files hold the 4f electrons of Ho in the core, as those of a trivalent ion, so its 4f moments and levels are left out unless a method treats that shell by name."]}, "notes": ["Ho is calculated as trivalent, with its 4f electrons held in the core, so their moment and levels are left out. Its PAW file is pslibrary's, regenerated by Quantum ESPRESSO 7.5's atomic code with an added f projector that was set by agreement with VASP."], "caution": "Some of these results are doubtful; see the notes after them.", "structure": {"cell": {"a": 3.554, "c": 5.679}, "sites": [["Ho", "2c", "1/3", "2/3", 0.25]], "relaxed_in": "r²SCAN+rVV10", "starting_structure": "a measured one from the Crystallography Open Database", "before_relaxation": {"space_group": "P6_3/mmc", "cell": {"a": 3.577, "c": 5.616}, "sites": [["Ho", "2c", "1/3", "2/3", 0.25]]}}, "values": {"volume_Å3_per_atom": 31.07, "density_g_per_cm3": 8.82, "formation_energy_eV_per_atom": 0.0, "band_gap_eV": 0.0, "magnetic_order_without_4f_moments": "ferromagnetic", "net_spin_moment_without_4f_moments_μB_per_formula_unit": 0.59, "largest_atomic_spin_moment_without_4f_moments_μB": 0.34}, "measured": ["Measured at an unlisted temperature: a = 3.577 Å and c = 5.616 Å (Spedding et al., Acta Crystallographica, 1956; COD 9010994). The relaxed volume is 0.2% smaller."], "notes_on_the_results": {"notes": ["Relaxed Ho: space group P6_3/mmc, 2 atoms in the primitive cell, 31.07 Å³ per atom, 8.82 g/cm³", "Neighbours: Ho has 12 Ho (6 at 3.50 and 6 at 3.55 Å) [anticuboctahedron].", "Formation energy: 0.000 eV per atom, from hcp Ho (space group P6_3/mmc, with weak ferromagnetic 5d moments in r²SCAN+rVV10; another order or stacking of that metal may lie slightly lower).", "Holding 4f in the core leaves false steps in formation energy. Beyond La's own error against measurement, our sesquioxides in plain r²SCAN are bound too weakly by 0.4 eV for each Pr, 0.25 for Nd and 0.1 for Sm, and too strongly for Dy, Ho and Tm. The steps are smaller in alloys. The energy above competing phases mostly cancels these steps. A frozen 4f shell overstates the lanthanides' contraction. In our r²SCAN tests against measured cells, insulators' volumes were typically 2% too large with Pr or Nd and 1 to 2% too small with Dy to Tm, against 0.5% too large with Y, La or Lu.", "Magnetism: undecided, since the lowest states are too close to rank with confidence. One has opposed spins and no net moment, and the results here are for another, which is ferromagnetic, with a net moment of 0.59 μB per formula unit (μ₀M = 0.221 T). The moments within atomic spheres, whose radii are about 0.4 of each atom's shortest bond and so grow with it, are Ho 0.34 μB. DFT often gives a metal weak moments that the real one lacks, so these may not be real. Ho's 4f moment is left out, since its 4f electrons are held in the core.", "This is the lowest state found from seven collinear starts. On the structure relaxed from parallel spins, rougher runs with fewer k-points give the states these energies in meV per Ho, by the share of Ho–Ho pairs that are opposed: parallel, 0; half at 3.50 Å (0.2 μB on Ho), +3.4; no moments, +24. With each relaxed and with the full k-points, the best other state lies 2.4 meV per Ho higher.", "Band gap (r²SCAN+rVV10): none, so it is a metal. The density of states at the Fermi level, averaged over about 0.1 eV, is 0.85 per eV per atom. Its spin polarisation is 1%, in favour of the minority spin."], "on_the_method": {"caveats": ["Holding 4f in the core leaves false steps in formation energy. Beyond La's own error against measurement, our sesquioxides in plain r²SCAN are bound too weakly by 0.4 eV for each Pr, 0.25 for Nd and 0.1 for Sm, and too strongly for Dy, Ho and Tm."]}}, "run_times": {"this_calculation": ["Our DFT code, r²SCAN+rVV10 single point, 7 runs: from 3 s (2 atoms, 1,152 k-points, light settings) to 59 s (4 atoms, 576 k-points, spin-polarised, light settings) on 4 vCPUs, summing to 2.8 min.", "Our DFT code, r²SCAN+rVV10 single point (4 atoms, 576 k-points, spin-polarised, light settings): 17 s on 16 vCPUs (AMD EPYC).", "Our DFT code, r²SCAN+rVV10 relaxation, 2 runs (2 atoms, 1,764 k-points, spin-polarised, 4 steps): 26 to 32 s each on 4 vCPUs (AMD EPYC).", "Our DFT code, r²SCAN+rVV10 relaxation, 5 runs (spin-polarised): from 13 s (4 atoms, 432 k-points, 4 steps) to 46 s (4 atoms, 432 k-points, 7 steps) on 16 vCPUs, summing to 2.2 min.", "Our DFT code, r²SCAN+rVV10 single point with band energies (2 atoms, 4,332 k-points, bands at 300 k-points, spin-polarised): 46 s on 4 vCPUs (Intel Xeon).", "Together these used 57 vCPU-minutes."]}}